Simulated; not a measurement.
{"formula": "RbBa2OsO5", "space_group": "Immm", "property": "magnetic ordering temperature, exchange couplings and magnons", "method": {"name": "r²SCAN linear response, with a classical Monte Carlo", "program": "The DFT code and UppASD 6.0.2", "known_error": "On insulators it came within a fifth of the measured ordering temperature for 10 of 16 in our first test, but within a quarter for only 3 of 11 in a second, where it gave 0.5 to 5 times the measured one."}, "notes": ["The spins are turned slightly, with all the electrons free to relax, and the energy is mapped on E = −Σ J e·e over pairs of unit vectors, so a positive J favours parallel spins.", "The response is on a k-mesh of 64 points, with 192 empty bands and a smearing of 0.05 eV.", "The Curie–Weiss temperature is much rougher than an ordering temperature, and can have the wrong sign where couplings compete.", "A coupling's neighbours are the number of such pairs that an atom of its first site has, on average.", "With the same couplings, quantum spins S would have mean-field and Curie–Weiss temperatures (S + 1)/S times as large as these classical ones.", "An element's sites are numbered as they come in the structure.", "The values leave out spin–orbit coupling.", "The remaining notes are on the crystal's structure and ground state.", "With spin–orbit coupling a gap in r²SCAN is usually too narrow, so it needn't be nearer the real one than the gap without.", "The magnetic orders were compared without spin–orbit coupling, which is strong on Os, and can change which is lowest.", "r²SCAN can choose the wrong magnetic order, or give one to a crystal that really has none."], "caution": "Some of these results are doubtful; see the notes after them.", "values": {"neel_temperature_K": null, "mean_field_temperature_K": 600, "curie_weiss_temperature_K": -545, "model_keeps_the_order": true, "magnon_bandwidth_meV": 123, "fastest_magnon_speed_km_per_s": 73, "mean_spins_with_what_they_induce_μB": {"Os": 2.64}, "chief_couplings": [{"pair": "Os–Os", "distance_Å": 3.95, "neighbours": 2, "spins": "opposed", "J_meV": -72.9}, {"pair": "Os–Os", "distance_Å": 6.49, "neighbours": 2, "spins": "opposed", "J_meV": -1.4}, {"pair": "Os–Os", "distance_Å": 7.11, "neighbours": 8, "spins": "half opposed", "J_meV": 0.16}, {"pair": "Os–Os", "distance_Å": 7.89, "neighbours": 2, "spins": "parallel", "J_meV": 3.5}]}, "structure": {"cell": {"a": 3.946, "b": 6.488, "c": 12.027}, "sites": [["Rb", "2a", 0, 0, 0], ["Ba", "4j", 0.5, 0, 0.2753], ["Os", "2c", 0.5, 0.5, 0], ["O", "2d", 0.5, 0, 0.5], ["O", "8l", 0, 0.2095, 0.3791]], "relaxed_in": "r²SCAN", "starting_structure": "a calculated one from the Alexandria database"}, "ground_state": {"method": "r²SCAN", "program": "dft", "energy_above_hull_meV_per_atom": 14, "magnetic_order": "antiferromagnetic"}, "notes_on_the_results": {"notes": ["In this calculation it is an insulator. The moment on O2 (0.12 μB) counts as induced, and not as a spin.", "All of one atom's couplings add up to: Os +155 meV. In such a sum each counts as positive where it favours this order. The model fades them out between 7 and 14 Å, and each sum is of the faded ones, though the chief couplings are given whole. In the model, parallel spins lie 148 meV per spin above this order, with the structure held.", "This order isn't quite stable in the model, but cooling it in UppASD finds nothing that is lower by a thousandth of its energy.", "In a classical Monte Carlo (UppASD) it orders at 84 K, against 600 K in mean field. Its couplings of over a twentieth of the strongest join the spins only into chains. The Monte Carlo's figure then rests on what little holds the order together, and on the shape of the sample that was simulated, so it isn't given as a value. Whether and where the real crystal orders would also depend on quantum fluctuations and on the anisotropy, which is left out.", "The magnons are from linear spin-wave theory without anisotropy. The long waves' speed in the slowest direction couldn't be settled.", "The remaining notes are on the crystal's structure and ground state.", "Without a U, the gap in r²SCAN of a compound with moments on an open d shell can be several times too narrow."]}, "run_times": {"this_property": ["r²SCAN single point (18 atoms, 60 k-points, spin-polarised, light settings): 7 s on 16 vCPUs (Intel Xeon).", "r²SCAN single point with exchange couplings (18 atoms, 4×4×4 k-mesh, spin-polarised): 3.1 min on 16 vCPUs (Intel Xeon).", "UppASD, classical Heisenberg Monte Carlo temperature scan with the model's ground state and spin waves (2 spins and 76 couplings per cell, supercells of some thousands of spins): 39 s on 16 vCPUs (AMD EPYC).", "Together these used 62 vCPU-minutes."]}}